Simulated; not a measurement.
{"formula": "K3Ni2Cl7", "space_group": "I4/mmm", "property": "electric field gradients and quadrupole couplings", "method": {"name": "r²SCAN+U (U = 2.4 eV on Ni)", "program": "our DFT code", "known_error": "In our tests on 74 crystals, none a known magnet or with a U, 83 quadrupole couplings lay typically 10% from the measured ones, but small ones can be far off, and in four salts with nearly degenerate d orbitals Fe's Mössbauer splittings were mostly 1.6 to 3 times too large."}, "notes": ["The gradients are for atoms at rest. Vzz is the tensor's principal value of largest size. A coupling is the size of eQVzz/h, for the isotope's tabulated quadrupole moment Q (Stone, IAEA, INDC(NDS)-0833, 2021). A site's number counts its element's sites in the structure's order.", "The gradient at Ni is less sure than the known error says. In our repeats of gradients over 0.3 × 10²¹ V/m² that passed our other checks, our DFT code's and VASP's sizes differed by over a quarter at 17 of 48 sites of Ni and 12 of 44 of Ir, against 4% of all others.", "The gradients are those of the magnetic state, whose order, uneven filling of the orbitals or slight distortion can give a site a gradient or an asymmetry that the structure's symmetry forbids. Where it makes a site's atoms differ, the largest is given. An NQR line leaves out the hyperfine field of that order, which would split it.", "The remaining notes are on the crystal's structure and ground state.", "In our tests on five chlorides and bromides, the gap in r²SCAN with a U was up to 1.5 eV too narrow.", "r²SCAN+U can choose the wrong magnetic order, or give one to a crystal that really has none."], "values": {"sites": {"K1": {"Vzz_1e21_V_per_m2": 0.184, "asymmetry": 0.01, "isotope": "39K", "quadrupole_coupling_size_MHz": 0.268, "highest_NQR_line_MHz": 0.134}, "K2": {"Vzz_1e21_V_per_m2": -0.44, "asymmetry": 0.0, "isotope": "39K", "quadrupole_coupling_size_MHz": 0.638, "highest_NQR_line_MHz": 0.319}, "Ni": {"Vzz_1e21_V_per_m2": -1.65, "asymmetry": 0.0, "isotope": "61Ni", "quadrupole_coupling_size_MHz": 6.46, "highest_NQR_line_MHz": 3.23}, "Cl1": {"Vzz_1e21_V_per_m2": 15.4, "asymmetry": 0.0, "Vzz_axis": "along c (towards a neighbouring Ni)", "isotope": "35Cl", "quadrupole_coupling_size_MHz": 30.5, "highest_NQR_line_MHz": 15.2}, "Cl2": {"Vzz_1e21_V_per_m2": 9.34, "asymmetry": 0.0, "Vzz_axis": "along c (towards a neighbouring Ni)", "isotope": "35Cl", "quadrupole_coupling_size_MHz": 18.5, "highest_NQR_line_MHz": 9.23}, "Cl3": {"Vzz_1e21_V_per_m2": 15.1, "asymmetry": 0.06, "Vzz_axis": "at right angles to c (towards a neighbouring Ni)", "isotope": "35Cl", "quadrupole_coupling_size_MHz": 29.7, "highest_NQR_line_MHz": 14.9}}}, "structure": {"cell": {"a": 4.831, "c": 24.98}, "sites": [["K", "2a", 0, 0, 0], ["K", "4e", 0, 0, 0.1812], ["Ni", "4e", 0, 0, 0.4017], ["Cl", "2b", 0, 0, 0.5], ["Cl", "4e", 0, 0, 0.3065], ["Cl", "8g", 0, 0.5, 0.0952]], "relaxed_in": "r²SCAN+U (U = 2.4 eV on Ni)", "starting_structure": "a calculated one from the Alexandria database"}, "ground_state": {"method": "r²SCAN+U", "program": "our DFT code", "energy_above_hull_meV_per_atom": 21, "magnetic_order": "antiferromagnetic"}, "notes_on_the_results": {"notes": ["By Löwdin's projections, Cl1's p orbital along the axis of Vzz holds 1.75 electrons, and the two across it 1.96 each on average; Cl2's p orbital along the axis of Vzz holds 1.81 electrons, and the two across it 1.95 each on average; Cl3's p orbital along the axis of Vzz holds 1.75 electrons, and the two across it 1.96 each on average. These counts move charge from anions to cations, so they compare only between sites with like neighbours, and to about 0.03 electron. In our tests such counts followed large changes of a gradient, but not always those of about 10%."]}, "run_times": {"this_property": ["Our DFT code, r²SCAN+U single point with electric field gradients (24 atoms, 72 k-points, spin-polarised): 13 s on 16 vCPUs (AMD EPYC).", "Our DFT code, r²SCAN+U single point (24 atoms, 72 k-points, spin-polarised): 90 s on 16 vCPUs (Intel Xeon).", "Together these used 27 vCPU-minutes."]}}